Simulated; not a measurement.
{"formula": "MoPt3", "space_group": "P4/mmm", "property": "optical response and colour of a metal", "method": {"name": "r²SCAN", "program": "dft", "known_error": "In our tests on 21 metals, its reflectance near 633 nm missed the measured one by 4 percentage points in the median, but by 19 to 28 in copper, TiN and AuAl₂, and in an earlier test by 38 in VN."}, "notes": ["The spectrum is that of independent particles, without local fields or spin–orbit coupling. The free electrons' damping isn't calculated, but taken as 0.1 eV. The transitions between bands are smeared by 0.1 eV, and their lifetimes, which would smooth peaks and dips, are left out.", "A reflectance is a flat surface's at normal incidence, and the colour is that of its mirror reflection in daylight. They and ε are means over polarisations. The film is free-standing and has that mean ε, and the sunlight is AM1.5G. The sphere is far smaller than the wavelength, and a value for a range is a mean over photon energy.", "The lowest plasmon is taken as the first energy at which ε₁ rises through zero with an ε₂ under 2, or under 5 if that zero is sharp."], "structure": {"cell": {"a": 2.751, "c": 8.04}, "sites": [["Mo", "1a", 0, 0, 0], ["Pt", "1b", 0, 0, 0.5], ["Pt", "2h", 0.5, 0.5, 0.2395]], "relaxed_in": "r²SCAN", "starting_structure": "a calculated one from the Alexandria database"}, "values": {"unscreened_plasma_energy_of_free_electrons_eV": 7.14, "least_unscreened_plasma_energy_over_polarisations_eV": 5.27, "polarisation_of_plasmon_and_onset": "across c", "lowest_plasmon_eV": null, "interband_onset_eV": null, "reflectance_percent": {"450 nm": 67, "550 nm": 67, "633 nm": 71, "650 nm": 72}, "permittivity_at_633_nm": {"ε1": -16, "ε2": 32}, "interband_ε2": {"0.5 eV": 91, "0.75 eV": 62, "1 eV": 51, "1.25 eV": 49, "1.5 eV": 38, "2 eV": 30, "3 eV": 20, "5 eV": 7.7}, "plasmonic_quality_−ε1/ε2_at_633_nm": 0.49, "colour_CIELAB": {"L*": 86, "a*": 2, "b*": 1, "C*": 2}, "sunlight_absorbed_by_an_opaque_piece_percent": 28, "daylight_through_a_10_nm_film_percent": 13, "width_of_hyperbolic_range_eV": 0.0, "absorption_of_a_small_sphere_in_water_um2_per_um3": {"400 to 700 nm": 9.2, "700 to 1350 nm": 2.7}, "mean_interband_ε2_from_800_to_2500_nm": 55}, "ground_state": {"method": "r²SCAN", "program": "dft", "energy_above_hull_meV_per_atom": 44, "magnetic_order": "none"}, "notes_on_the_results": {"notes": ["The free electrons' plasma energy is 7.14 eV (7.9 across c and 5.3 along c). The plasmon is given for light polarised across c, where the crystal conducts best. That polarisation's ε₁ first rises through zero at 12.35 eV, but with an ε₂ of 2.0 that is too damped to count as a plasmon. With such a loss a zero counts only if its width is under a fifth of its energy, and this one's width is 4.42 eV. That polarisation has no plasmon up to 24 eV.", "For light polarised across c, the ε₂ of the transitions between bands is already over 1 at 0.3 eV, the lowest energy that is looked at, so no onset is given.", "At 633 nm, depending on the polarisation, it reflects 74% across c and 66% along c, a contrast of 8 points.", "The absorption of a small sphere of it in water has no strong, clear peak between 0.5 and 5 eV, but rises to 66 μm² per μm³ by 5 eV. The sphere's plasmon needs ε₁ near −3.5 and a small ε₂.", "From 0.98 eV to 1.21 eV, ε₁ is negative for one polarisation and positive for another. But to count as hyperbolic it has to be larger in size than ε₂ in both, and no such range is 0.05 eV wide. Within that stretch it comes nearest at 1.12 eV, where ε is −38 + 53i across c and 4.3 + 60i along c.", "The remaining notes are on the crystal's structure and ground state.", "Another structure of this formula, one built by analogy with a form of MoNi₃, in space group Pmmn, lies 26 meV per atom below the crystal."]}, "run_times": {"this_property": ["r²SCAN single point with independent-particle optics (4 atoms, 968 k-points, 484-point k-mesh for the optics, 76 bands, k·p interpolation between the k-points): 63 s on 4 vCPUs (Intel Xeon)."]}}